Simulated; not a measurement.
{"formula": "Ce3ZnS6", "space_group": "Cmc2_1", "property": "Bader charges", "method": {"name": "r²SCAN, with Bader's analysis of the density", "program": "our DFT code", "known_error": "In our tests on over 100 crystals, our DFT code's and VASP's mean charges of an element differed by 0.01 e in the median, and by about 0.3 e at most, in perchlorates, where our DFT code's match a calculation with all the electrons."}, "notes": ["Sites are numbered by element in the order of the structure's list, and are given only where an element's atoms differ by 0.05 e or more.", "A Bader charge is not an oxidation state: in a salt it's usually smaller, and in an alloy it also counts how the atoms share the space.", "Our own script averages the atoms' charges, and gives any maximum of the density on a bond between two like atoms of a non-metal or metalloid to those atoms.", "Electrons between the atoms, as in an electride, count as an atom's unless the density has a maximum there.", "The remaining notes are on the crystal's structure and ground state.", "r²SCAN leaves the 4f electron of trivalent Ce at the Fermi level, which can make an insulator a metal. A partly filled 4f shell has several states in r²SCAN, and a calculation can end in one that is up to 0.1 eV per atom above the lowest.", "r²SCAN can give a metal moments that are too large, or that the real one lacks, and can choose the wrong order."], "caution": "The crystal's structure or ground state is in some doubt; see the notes after the results.", "values": {"mean_charges_e": {"Ce": 1.97, "Zn": 0.95, "S": -1.14}, "charges_of_unlike_sites_e": {"S1": -1.12, "S2": -1.17, "S3": -1.16, "S4": -1.12}, "mean_basin_volumes_Å3": {"Ce": 19.6, "Zn": 13.8, "S": 28.6}}, "structure": {"cell": {"a": 10.953, "b": 13.529, "c": 6.589}, "sites": [["Ce", "4a", 0, 0.1067, 0], ["Ce", "8b", 0.1825, 0.3963, 0.0783], ["Zn", "4a", 0, 0.3032, 0.6196], ["S", "4a", 0, 0.2797, 0.2701], ["S", "4a", 0, 0.4618, 0.7695], ["S", "8b", 0.1604, 0.0253, 0.2891], ["S", "8b", 0.1654, 0.2334, 0.7976]], "relaxed_in": "r²SCAN", "starting_structure": "a calculated one from the Alexandria database"}, "ground_state": {"method": "r²SCAN", "program": "our DFT code", "energy_above_hull_meV_per_atom": 31, "magnetic_order": "ferromagnetic", "kind_of_order_is_decided_in_this_method": false}, "notes_on_the_results": {"notes": ["The remaining notes are on the crystal's structure and ground state.", "The magnetic order is undecided, since the lowest states are too close to rank with confidence."]}, "run_times": {"this_property": ["Our DFT code, r²SCAN single point with Bader charges (20 atoms, 192 k-points, spin-polarised): 32 min on 16 vCPUs (Intel Xeon)."]}}